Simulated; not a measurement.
{"formula": "Hf3Mn2Si3", "space_group": "Cmcm", "property": "magnetic moments under pressure", "method": {"name": "r²SCAN, from cells of slightly less and more volume with the shape and atoms relaxed, at 0 K", "program": "dft", "known_error": "In our tests of r²SCAN on three strongly magnetic metals, the net moment's fall with pressure was within 12% of the measured one in two of them, but three times too small in YFe₂, and in 29 crystals whose d ln m/d ln V was 1 or more, another meta-GGA found no magnetic order in half, and typically differed by a factor of two in the rest."}, "notes": ["The values leave out spin–orbit coupling.", "The remaining notes are on the crystal's structure and ground state.", "r²SCAN can give a metal moments that are too large, or that the real one lacks, and can choose the wrong order."], "structure": {"cell": {"a": 3.795, "b": 10.447, "c": 12.895}, "sites": [["Hf", "4c", 0, 0.1388, 0.25], ["Hf", "8f", 0, 0.4308, 0.1163], ["Mn", "8f", 0, 0.2776, 0.5814], ["Si", "4c", 0, 0.8385, 0.25], ["Si", "8f", 0, 0.1009, 0.041]], "relaxed_in": "r²SCAN", "starting_structure": "a guess, made by putting other elements into another crystal's structure, and relaxing or resizing it with learned potentials"}, "values": {"log_moment_slope_with_log_volume": 1.88, "hydrostatic_bulk_modulus_GPa": 135}, "ground_state": {"method": "r²SCAN", "program": "dft", "energy_above_hull_meV_per_atom": 43, "magnetic_order": "antiferromagnetic"}, "notes_on_the_results": {"notes": ["With 2% less and more volume (steps of 0.02 in ln V), and the shape and atoms relaxed, in the same magnetic order, the pressure changes by +2.77 and −2.62 GPa, which is a bulk modulus of 135 GPa. Each 1% of volume changes a by 0.45%, b by 0.31% and c by 0.24%.", "The integral of the spin density's size, which is 0.89 μB per atom, changes by −4.02% when squeezed and by +3.52% when stretched, so d ln m/d ln V is 1.88."]}, "run_times": {"this_property": ["r²SCAN relaxation in a fixed cell, 8 runs (32 atoms, 180 k-points, spin-polarised): from 44 s (2 steps) to 7.8 min (4 steps) on 16 vCPUs, summing to 19 min."]}}